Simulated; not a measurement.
{"formula": "ScCuAs2", "space_group": "P4/nmm", "property": "relaxed structure and formation energy", "method": {"name": "r²SCAN", "program": "dft", "known_error": "On compounds other than oxides and halides in our tests, it missed measured formation enthalpies by 0.06 eV per atom and volumes by 1.6% on average. Its competing phases and elements may have used any of our builds. Put on one zero, their energies agreed within 0.13 meV per atom in nine of ten, but about one magnetic run in fifty ended in another state."}, "notes": ["A learned potential took the relaxation's first steps, and DFT finished it. No distortion of lower symmetry was looked for, except any that an order of spins or orbitals brings, so the crystal may be unstable against one.", "The hull is built from a list of measured and predicted phases of these elements, in the same method. Most of those were relaxed by a learned potential and then loosely by DFT, which in a few left the potential's cell as it was.", "In our tests the cohesive energies of 22 transition metals missed by 0.4 eV per atom on average, and a compound carries its elements' errors in proportion.", "The states at the Fermi level are averaged over about 0.1 eV.", "A label such as As1 counts that element's sites, in the structure's order.", "The formation energy is relative to hcp Sc (ferromagnetic in r²SCAN, unlike the real metal; the moments lower that metal by about 40 meV per Sc atom), fcc Cu and black As (not its usual form).", "Our list of phases has no other structure of this formula, so none was compared."], "values": {"formation_energy_eV_per_atom": -0.786, "energy_above_hull_meV_per_atom": 14, "cohesive_energy_eV_per_atom": 4.2, "band_gap_eV": 0.0, "states_at_fermi_level_per_eV_per_atom": 0.2, "unenhanced_sommerfeld_coefficient_mJ_per_K2_per_mol_of_atoms": 0.48, "density_g_per_cm3": 6.35, "volume_Å3_per_atom": 16.88, "magnetic_order": "none", "dimensions_of_bonding": 3, "is_polar": false, "nearest_neighbours_Å": {"Cu–As": 2.48, "As–As": 2.66, "Sc–As": 2.82}, "neighbours": {"Sc": "8 As (4 at 2.82 and 4 at 2.91 Å) and 4 Cu at 3.18 Å", "Cu": "4 As at 2.48 Å, 4 Cu at 2.66 Å and 4 Sc at 3.18 Å [CuAs₄ tetrahedron, angles 98 to 115°]", "As1": "4 As at 2.66 Å and 4 Sc at 2.91 Å", "As2": "4 Cu at 2.48 Å and 4 Sc at 2.82 Å"}, "shortest_distances_of_other_pairs_Å": {"Sc–Sc": 3.76}, "lowest_mixture_of_other_formulas": [{"formula": "ScAs", "space_group": "Fm-3m", "share_of_atoms": 0.5, "formation_energy_eV_per_atom": -1.593, "structure_is_from": "the Materials Project"}, {"formula": "CuAs10", "space_group": "P-1", "share_of_atoms": 0.275, "formation_energy_eV_per_atom": -0.011, "structure_is_by_analogy": true}, {"formula": "Cu", "share_of_atoms": 0.225}], "energy_above_that_mixture_meV_per_atom": 14}, "structure": {"origin_choice": 2, "cell": {"a": 3.758, "c": 9.562}, "sites": [["Sc", "2c", 0.25, 0.25, 0.2677], ["Cu", "2a", 0.75, 0.25, 0], ["As", "2b", 0.75, 0.25, 0.5], ["As", "2c", 0.25, 0.25, 0.83]], "relaxed_in": "r²SCAN", "before_relaxation": {"source": "a calculated one from the Open Quantum Materials Database", "space_group": "P4/nmm", "origin_choice": 2, "cell": {"a": 3.801, "c": 9.435}, "sites": [["Sc", "2c", 0.25, 0.25, 0.2675], ["Cu", "2a", 0.75, 0.25, 0], ["As", "2b", 0.75, 0.25, 0.5], ["As", "2c", 0.25, 0.25, 0.8268]]}}, "notes_on_the_results": {"notes": ["Through its 8 As, Sc shares faces with 4 Sc, edges with 4 Sc and 4 Cu, and corners with 4 Sc and 8 Cu. Through its 4 As, Cu shares edges with 4 Sc and 4 Cu, and corners with 8 Sc and 4 Cu (Cu–As–Cu 98°).", "The relaxed crystal is itself among the listed phases, one built by analogy with a form of LuCuAs₂.", "No lower state came from starting with parallel spins.", "Its electrons could fill whole bands, but these overlap the next by at least 0.77 eV."]}, "run_times": {"relaxation_and_ground_state": ["The learned potential PET-MAD, first guess at the structure, which DFT may not use (8 atoms): 12 s on 4 vCPUs (AMD EPYC).", "r²SCAN single point, 5 runs (8 atoms): from 8 s (256 k-points, light settings) to 13 s (726 k-points) on 4 vCPUs (AMD EPYC), summing to 51 s.", "r²SCAN relaxation (8 atoms, 294 k-points, 5 steps): 18 s on 4 vCPUs (AMD EPYC).", "r²SCAN relaxation (8 atoms, 726 k-points, 4 steps): 9 s on 16 vCPUs (AMD EPYC).", "r²SCAN single point with band energies (8 atoms, 324 k-points, bands at 164 k-points): 13 s on 4 vCPUs (AMD EPYC).", "Together these used 8.7 vCPU-minutes."]}}